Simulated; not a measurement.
{"formula": "Ac2MgFeO6", "space_group": "C2/m", "property": "orbital make-up of the electronic states", "method": {"name": "r²SCAN+U (U = 2.5 eV on Fe), with Löwdin's projections of the states", "program": "our DFT code", "known_error": "In our tests on eleven compounds of Cr to Ni, VASP's U, which acts on other orbitals than our DFT code's, gave the d states 1 to 9 points more of the valence edge, in one made the lowest empty state another band's, and moved the d states' centre up by up to 0.4 eV and the anion's p down by up to 0.6 in the five where those were compared, while another choice of orbitals often changes a share by 10 to 60% of itself."}, "notes": ["Our DFT code projects the states on free atoms' orbitals, made orthogonal by Löwdin's method, and our own script averages over energy, so counts and shares are approximate.", "A shell's centre is the mean energy of the middle 80% of its filled states, over all its element's atoms, and its marks are the means around their 10% and 90% points. Its count includes its share of the bonds, so a formally empty shell has one too.", "What a shell has below the lowest energy that is counted, as in the 2s bands of N, O and F, is left out, so its count can be short.", "Energies are from the valence-band top, and states are counted down to −12 eV. A shell may have gaps between its marks, so its centre is a mean and needn't be a level. Weight in a distant band can pull a mark far out, and the centre too.", "The U lowers the filled states of the shell that it acts on and raises the empty ones, so these figures depend on its size.", "The shares of the highest filled and the lowest empty state are means over any states that are degenerate with them. Those within 0.3 eV can differ, since a flatter band nearby can outweigh that state.", "The rest of the states lies in shells that aren't named, such as most elements' outer s, or in no orbital, as between the atoms. Most metals' empty p shells aren't projected on, so their neighbours' counts and shares take in part of that weight.", "The d shell of Ac is wide enough to take in part of the neighbours' states, so its weight in the filled states can be too high.", "The f shell of Ac is empty in the free atom, so its count is mixed in from other states, and its weight in the filled states depends much on the projection.", "The values leave out spin–orbit coupling.", "The remaining notes are on the crystal's structure and ground state.", "In our tests on oxides, the gap in r²SCAN with a U missed measured ones by 0.5 eV on average, and was about as often too wide as too narrow.", "r²SCAN+U can choose the wrong magnetic order, or give one to a crystal that really has none."], "caution": "The crystal's structure or ground state is in some doubt; see the notes after the results.", "values": {"filled_shells": {"Fe 3d": {"electrons_per_atom": 5.6, "centre_eV": -5.95, "lower_mark_eV": -7.2, "upper_mark_eV": -2.4}, "Ac 6d": {"electrons_per_atom": 1.1, "centre_eV": -3.06, "lower_mark_eV": -4.9, "upper_mark_eV": -1.6}, "Ac 5f": {"electrons_per_atom": 0.4, "centre_eV": -2.7, "lower_mark_eV": -5.2, "upper_mark_eV": -1.3}, "O 2p": {"electrons_per_atom": 4.9, "centre_eV": -2.6, "lower_mark_eV": -4.9, "upper_mark_eV": -1.1}}, "shares_within_0.3_eV_of_the_valence_band_top_percent": {"O 2p": 78, "Fe 3d": 17, "Ac 6d": 1, "Ac 5f": 1, "the rest": 3}, "shares_within_0.3_eV_of_the_conduction_band_bottom_percent": {"O 2p": 62, "Fe 3d": 29, "Ac 5f": 1, "Ac 6d": 1, "the rest": 7}, "shares_of_the_highest_filled_state_percent": {"O 2p": 79, "Fe 3d": 18, "Ac 6d": 1, "the rest": 2}, "shares_of_the_lowest_empty_state_percent": {"O 2p": 58, "Fe 3d": 31, "Ac 5f": 2, "Ac 6d": 1, "the rest": 9}, "other_spins_edge_below_the_valence_band_top_eV": 0.69, "other_spins_edge_above_the_conduction_band_bottom_eV": 1.38, "top_and_bottom_have_opposite_spins": false}, "structure": {"cell": {"a": 9.8, "b": 5.512, "c": 5.56, "beta": 123.83}, "sites": [["Mg", "2a", 0, 0, 0], ["Fe", "2d", 0, 0.5, 0.5], ["Ac", "4i", 0.249, 0, 0.7484], ["O", "4i", 0.2464, 0, 0.2026], ["O", "8j", 0.0225, 0.2607, 0.2853]], "relaxed_in": "r²SCAN+U (U = 2.5 eV on Fe)", "starting_structure": "a calculated one from the Alexandria database"}, "ground_state": {"method": "r²SCAN+U", "program": "our DFT code", "energy_above_hull_meV_per_atom": 0, "magnetic_order": "ferromagnetic", "kind_of_order_is_decided_in_this_method": false}, "notes_on_the_results": {"notes": ["The remaining notes are on the crystal's structure and ground state.", "The magnetic order is undecided, since the lowest states are too close to rank with confidence.", "The electrons with a U may settle in several states, and this is the lowest that a search found in this cell."]}, "run_times": {"this_property": ["Our DFT code, r²SCAN+U single point with density of states (10 atoms, 7×7×7 k-mesh, 2,352-point k-mesh for the density of states, spin-polarised): 82 s on 16 vCPUs (AMD EPYC)."]}}